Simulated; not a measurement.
{"formula": "C5H12Cl2N4OZn", "space_group": "P-1", "property": "refractive index and optical absorption", "method": {"name": "r²SCAN+rVV10 by independent particles, moved to HSE06's gap, without excitons, local fields, phonons or spin–orbit coupling", "program": "dft", "known_error": "In our tests on three crystals of molecules or rare-gas atoms the refractive index was 6 to 9% too high, partly because their relaxed cells are denser than the measured ones."}, "notes": ["Local fields, which are strong in a molecule or a molecular ion, would lower the index most along its bonds, and can halve the birefringence, though they hardly changed a carbonate's.", "The onsets rest on HSE06's gap, which is too narrow in such crystals, and leave out excitons, which lower a real edge and so take back much of that error, or reverse it. In our two tests, that gap lay 0.3 and 0.4 eV above the measured edge of absorption.", "Coordinates of k are in the reciprocal axes of the conventional cell.", "The remaining notes are on the crystal's structure and ground state.", "In a crystal of molecules, the gap in r²SCAN+rVV10 was typically 35 to 45% narrower than by G₀W₀ in our tests."], "structure": {"cell": {"a": 7.413, "b": 7.856, "c": 8.944, "alpha": 101.71, "beta": 93.62, "gamma": 89.65}, "sites": [["Zn", "2i", 0.189, 0.2515, 0.1211], ["C", "2i", 0.2487, 0.1033, 0.5827], ["C", "2i", 0.2431, 0.2955, 0.8283], ["C", "2i", 0.2263, 0.6939, 0.2963], ["C", "2i", 0.2659, 0.6464, 0.1315], ["C", "2i", 0.3036, 0.4192, 0.6059], ["O", "2i", 0.2762, 0.4599, 0.9064], ["N", "2i", 0.1834, 0.1795, 0.8978], ["N", "2i", 0.231, 0.4855, 0.0626], ["N", "2i", 0.2831, 0.2728, 0.6814], ["N", "2i", 0.3317, 0.7668, 0.0654], ["H", "2i", 0.1044, 0.082, 0.5515], ["H", "2i", 0.1574, 0.0597, 0.8322], ["H", "2i", 0.1428, 0.8103, 0.3144], ["H", "2i", 0.1555, 0.5886, 0.3311], ["H", "2i", 0.1721, 0.4618, 0.5653], ["H", "2i", 0.3177, 0.0996, 0.4782], ["H", "2i", 0.3005, 0.0004, 0.6385], ["H", "2i", 0.3706, 0.5283, 0.6831], ["H", "2i", 0.3519, 0.7233, 0.3675], ["H", "2i", 0.3608, 0.888, 0.1272], ["H", "2i", 0.3589, 0.7425, 0.9537], ["H", "2i", 0.384, 0.3754, 0.5075], ["Cl", "2i", 0.0314, 0.7768, 0.7327], ["Cl", "2i", 0.4527, 0.1668, 0.2286]], "relaxed_in": "r²SCAN+rVV10", "starting_structure": "a measured one from the Crystallography Open Database"}, "values": {"refractive_index_at_long_wavelengths": 1.66, "electronic_permittivity": 2.74, "refractive_index_at_589_nm": 1.68, "refractive_index_at_589_nm_by_polarisation": {"at 25° from a": 1.57, "at 37° from c": 1.72, "at 32° from b": 1.74}, "birefringence_at_long_wavelengths": 0.154, "birefringence_at_589_nm": 0.165, "abbe_number": 43, "onset_of_direct_absorption_at_1_per_μm_eV": 5.86, "onset_above_band_gap_eV": 0.09, "onset_of_direct_absorption_at_10_per_μm_eV": 5.88, "direct_absorption_at_589_nm_per_μm": 0, "efficiency_of_an_ideal_solar_cell_0.5_μm_thick_by_direct_absorption_percent": 0.0}, "ground_state": {"method": "r²SCAN+rVV10", "program": "dft", "energy_above_hull_meV_per_atom": 205, "magnetic_order": "none"}, "notes_on_the_results": {"notes": ["Every transition is moved up by 1.06 eV, which makes the least direct gap 5.86 eV, as in HSE06. The band gap in HSE06 is 5.77 eV, and without phonons nothing is absorbed between the two.", "The transition across r²SCAN+rVV10's least direct gap, at a point near k = (−0.5, 0.23, 0.12), is weak: its Kane energy 2|p|²/m is 0.39 eV, as a mean over polarisations. The first transition at that point whose mean Kane energy is 1 eV or more lies 2.93 eV higher. But absorption is strong just above that gap, so the transition across the least direct gap doesn't describe the edge.", "Some polarisation reaches 1 per μm at 5.86 eV, and at 6.18 eV all of them do, a spread of 0.32 eV. The first polarisation lies at 43° from c and the last nearly perpendicular to the bc plane, 87° apart.", "Up to 13 eV, the mean ε₂, smoothed by 0.1 eV, has peaks of 2.8 at 6.2 eV, 1.6 at 7.0 eV, 2.7 at 9.4 eV and 3.1 at 11.8 eV.", "The remaining notes are on the crystal's structure and ground state.", "Its volume ends 9% smaller than in the measured structure from which it began. The calculation leaves out thermal and zero-point expansion."]}, "run_times": {"this_property": ["HSE06 single point with band energies (50 atoms, 12 k-points, bands at 8 k-points): 27 s on 16 vCPUs (AMD EPYC).", "r²SCAN+rVV10 single point with independent-particle optics (50 atoms, 36 k-points, 207 bands, k·p interpolation between the k-points): 45 s on 16 vCPUs (AMD EPYC).", "r²SCAN+rVV10 single point with independent-particle optics (50 atoms, 36 k-points, 1 k-point for the optics, 82 empty bands): 26 s on 16 vCPUs (AMD EPYC).", "Together these used 26 vCPU-minutes."]}}